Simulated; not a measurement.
{"formula": "Cu2CdGeTe4", "space_group": "I-42m", "property": "point defect", "of": {"defect": "Ni on Cu's site"}, "method": {"name": "HSE06 supercell at one k-point, with the atoms held where r²SCAN+rVV10 left them after a search in PBEsol, and corrected for its size", "program": "VASP 6.6.1, with our DFT code for the band gap and the permittivities, our DFT code for the step to the valence-band top, and pydefect 0.10.1 for the correction", "known_error": "Twelve levels of V to Ni in five semiconductors, none an oxide or halide, lay 0.2 eV too near the valence band on average and up to 0.75. Any check of this hybrid's levels against measurement, here or in the notes, used r²SCAN's step from the supercell's highest filled level to the valence-band top. None was repeated with the hybrid's own step, which is used here. That step is calculated in our DFT code, and is taken to be the same in VASP."}, "notes": ["Where Ni has a partly filled d or f shell, its levels are less sure, since its structures and spins are r²SCAN's, and a hybrid too can misplace such a shell.", "Only the nearest neighbours are listed, so longer bonds may be left out.", "The remaining notes are on the crystal's structure and ground state.", "r²SCAN+rVV10 puts Cu's and Ag's filled d levels too high, so such a compound's gap is typically 0.6 to 1.1 eV too narrow, and can close.", "With spin–orbit coupling a gap in r²SCAN+rVV10 is usually too narrow, so it needn't be nearer the real one than the gap without."], "caution": "Some of these results are doubtful; see the notes after them.", "values": {"host_band_gap_eV": 0.68, "stable_charges": [0], "transition_levels": []}, "structure": {"cell": {"a": 6.151, "c": 11.914}, "sites": [["Cu", "4d", 0, 0.5, 0.25], ["Cd", "2a", 0, 0, 0], ["Ge", "2b", 0, 0, 0.5], ["Te", "8i", 0.2359, 0.2359, 0.3623]], "relaxed_in": "r²SCAN+rVV10", "starting_structure": "a calculated one from the Materials Project"}, "ground_state": {"method": "r²SCAN+rVV10", "program": "our DFT code", "energy_above_hull_meV_per_atom": 13, "magnetic_order": "none"}, "notes_on_the_results": {"notes": ["Charges from +3 to −1 were calculated, in a supercell of 48 atoms whose images lie 11.4 Å apart. There, at one mean-value k-point, away from Γ, VASP relaxed 22 defect structures with PBEsol, and then, with r²SCAN+rVV10, the best at each charge that the defect held. A relaxation stops, often at its first step in the second functional, once it is predicted to gain under 4 meV more in the first or 8 meV in the second, and that gain is counted. One that runs out of steps may have up to 50 meV left. The size correction (after Kumagai and Oba) uses a static permittivity of 13.0 to 13.9 by axis, from our DFT code's perturbation theory with r²SCAN. That functional gives this crystal a direct gap of only 0.22 eV, so the permittivity is a rough one, from a coarse k-mesh that avoids the points of high symmetry.", "VASP then ran HSE06 on three of the defect's structures and on the perfect cell, with the atoms held. Those are the states that were stable in r²SCAN or might become so, and the hybrid hasn't tested any other charge. The valence-band top is the perfect cell's highest level, moved by HSE06's own step from its k-point to the true top, and the gap of 0.7 eV is HSE06's by our DFT code. Spin–orbit coupling is left out, and may narrow that gap by up to a few tenths of an eV. The step from the perfect cell's highest filled level to the valence-band top is 0.18 eV, by two HSE06 runs in our DFT code on r²SCAN+rVV10's structures: the perfect supercell at its one k-point, and the crystal's own cell on a k-mesh. Having only one k-point shifts that level, usually downwards through the exact exchange, and counting the step from it cancels that error.", "The defect is neutral at every Fermi level, with no level found in the gap. No positive state was found to be stable in the gap (though the crossing (+1/0) lies only 0.02 eV inside the valence band). No negative state was found to be stable in the gap.", "Counting from the valence-band top, the study from r²SCAN+rVV10's energies, in the same gap, has (+1/0) at 0.29 eV. Not all of that study's levels are settled.", "At a charge of 0, with one unpaired electron and 92% of the atoms' spin on one Ni, it has 4 Te at 2.49 Å, where Cu had 4 Te at 2.56 Å.", "At least one of VASP's SCFs in the hybrid diverged. Our script discards such an SCF and tries again, with gentler mixing or else by direct minimisation (ALGO = All), which the inputs here may not show. A retry can fail too, or end in an electronic state that isn't the lowest."]}, "run_times": {"this_property": ["Our DFT code, r²SCAN single point, 2 runs (8 atoms): 18 s (75 k-points) and 19 s (200 k-points) on 4 vCPUs (Intel Xeon).", "Our DFT code, r²SCAN single point with band energies, 5 runs (8 atoms): from 10 s (5×5×5 k-mesh, bands at 7 k-points) to 24 s (75 k-points, bands at 4 k-points) on 4 vCPUs, summing to 88 s.", "Our DFT code, HSE06 single point with band energies, 2 runs (8 atoms, 75 k-points): 49 s (bands at 3 k-points) and 61 s (bands at 1 k-point) on 16 vCPUs.", "Our DFT code, HSE06 single point (8 atoms, 75 k-points): 29 s on 16 vCPUs (AMD EPYC).", "Our DFT code, r²SCAN DFPT permittivity and Born charges with their ground state (8 atoms, 32 k-points): 5.6 min on 4 vCPUs (AMD EPYC 9R45).", "Our DFT code, r²SCAN DFPT Γ-point phonons with their ground state (8 atoms, 32 k-points): 66 min on 4 vCPUs (AMD EPYC 7R43).", "pydefect, finite-size charge corrections, 26 runs: 2 to 3 s each on 4 vCPUs, summing to 63 s.", "Our DFT code, HSE06 single point of the perfect supercell for the step to the valence-band top (48 atoms, 1 k-point): 1.8 min on 16 vCPUs (Intel Xeon).", "Our DFT code, HSE06 single point with band edges for the step to the valence-band top (8 atoms, 125 k-points): 98 s on 16 vCPUs (Intel Xeon).", "Its runs, timed or not, include those on the perfect crystal, and the semilocal search for the defect's structures."]}}